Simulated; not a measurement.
{"series": "On bare MnO(100), one Mn atom takes one acac after another", "what_changes": "their number", "about": "These values are gathered from the members' own records, and the series may have further members that aren't given here. A pair of members is compared in the methods that have both. The methods disagree on it if two put it in opposite orders, each by more than any stated margin, and it's otherwise too close to tell if one is within that margin. Signs are counted likewise. A percentage is null where the mean size is within the margin. Agreement between methods doesn't show that they're right.", "quantities": [{"quantity": "the energy to take up the last ligand from its acid, in eV", "methods_and_checks": ["A model of a step in thermal atomic layer etching. Materials and reagents are varied systematically, so this pair needn't be a known or workable etch. Each value is the energy of its equation's right side less the left, so a large positive one is a very unfavourable step. What isn't in square brackets is a gas. Each gas is the one written molecule, though some would condense or form dimers, as those of Al and Ga do strongly. Plane-wave PAW DFT, with no zero-point terms. Learned potentials proposed the structures, r²SCAN+rVV10 converged them, and any other method is a single point on those. RPBE has no dispersion term, so can put a state that dispersion binds, as it does a large adsorbed molecule, far too high. This sort missed our check against whether acetylacetone etches oxide powders continuously, a little or not at all, which tests only an order. Over 9 cases, the energy of an atom's whole removal from one flat face in r²SCAN+rVV10 put 7 of 20 like pairs (35%) in the measured order, where the mark was 75% and chance gives 50%. So these energies alone don't tell which oxides an acid etches. No other acid was tested. Split afterwards, 4 of 6 pairs of one valence were right, but only 3 of the other 14. The likely reason is that these energies lack the entropy of the gas that is used up, and so favour a metal that takes more ligands. With two or more ligands on the atom, one search alone can miss a far lower form. "], "members": [{"member": "1", "note": "[surface] + Hacac → [Mn with 1 acac, 1 H]. acac is acetylacetonate. HSE06-D3(BJ) is less sure here.", "r²SCAN+rVV10": -1.52, "HSE06-D3(BJ)": -1.48, "rev-vdW-DF2": -1.25, "RPBE": -0.14, "ωB97M-V": -1.4}, {"member": "2", "note": "[Mn with 1 acac, 1 H] + Hacac → [Mn with 2 acac, 2 H]. With 2 acac, the Mn atom has moved 3.0 Å from its site, and is already partly removed. acac is acetylacetonate. HSE06-D3(BJ) is less sure here. Its own record lists a doubt.", "r²SCAN+rVV10": -1.57, "HSE06-D3(BJ)": -1.65, "rev-vdW-DF2": -1.38, "RPBE": -0.09}], "agreement": {"margin": 0.03, "all methods but RPBE": {"on_each_member's_sign": {"agree": 2, "disagree": 0}, "on_each_pair's_order": {"agree": 1, "disagree": 0}}, "all methods": {"on_each_member's_sign": {"agree": 2, "disagree": 0}, "on_each_pair's_order": {"agree": 0, "disagree": 1}}, "HSE06-D3(BJ) against r²SCAN+rVV10": {"on_each_member's_sign": {"agree": 2, "disagree": 0}, "on_each_pair's_order": {"agree": 1, "disagree": 0}, "mean_difference": -0.02, "mean_absolute_difference_as_percent_of_the_mean_size": 3.9, "mean_absolute_difference_in_changes_between_members_as_percent_of_their_mean_size": 240.0}, "rev-vdW-DF2 against r²SCAN+rVV10": {"on_each_member's_sign": {"agree": 2, "disagree": 0}, "on_each_pair's_order": {"agree": 1, "disagree": 0}, "mean_difference": 0.23, "mean_absolute_difference_as_percent_of_the_mean_size": 14.9, "mean_absolute_difference_in_changes_between_members_as_percent_of_their_mean_size": 160.0}, "RPBE against r²SCAN+rVV10": {"on_each_member's_sign": {"agree": 2, "disagree": 0}, "on_each_pair's_order": {"agree": 0, "disagree": 1}, "mean_difference": 1.43, "mean_absolute_difference_as_percent_of_the_mean_size": 92.6, "mean_absolute_difference_in_changes_between_members_as_percent_of_their_mean_size": 200.0}}}]}